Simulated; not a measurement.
{"property": "capture of carriers at a defect's level", "host": "β-Ga₂O₃", "formula": "Ga2O3", "space_group": "C2/m", "defect": "In on a site of Ga next to N on a site of O", "symbol": "In_Ga–N_O", "level": "(0/-1)", "lies_on": "site 2 of Ga's 2 kinds (6 O at a mean 2.00 Å in the crystal) and site 2 of O's 3 kinds (4 Ga at a mean 2.01 Å in the crystal)", "method": "Every value is calculated by DFT, and not measured, in our plane-wave PAW DFT code. Each is under its method's name: the screened hybrid HSE06; DD-r²SCAN, which is r²SCAN with a share of 1/ε∞ = 0.265 of unscreened exact exchange; the middle-range hybrid HISS; or plain r²SCAN, whose gap is too narrow. The cell has 170 sites, on r²SCAN's lattice, with one mean-value k-point and smooth cutoffs centred on 510 eV (HSE06 and HISS) and 540 eV (DD-r²SCAN and r²SCAN). Each charge's start came from a search of many sites, shapes and spins in r²SCAN and HSE06, on an earlier build. HSE06 relaxed those starts. To find two states that a downhill path joins, one charge's structure is then given the other charge and relaxed. Each method relaxed both states at those spins, and followed each along the line through the minima, with closed shells kept unpolarised. Lower electronic states were searched for at both minima's structures, and not at the other points. The points take a looser SCF tolerance than the default, which moved a test's energy by under 0.2 meV. Where the carrier leaves its orbital on the defect, the difference of the two curves is extended as a straight line. Levels have Kumagai and Oba's correction (Phys. Rev. B 89, 195205), and count from that method's own band edges. The ions beyond the cell are added, as a second vibration that a point charge displaces, to the relaxation energies, Huang–Rhys factors, light, barriers and cross-sections. Cross-sections follow Alkauskas, Yan and Van de Walle (Phys. Rev. B 90, 075202), on each method's anharmonic curves. All take HSE06's electron–phonon coupling with the bands within 26 meV of the edge, uncorrected for the cell's charge, and a point charge's Sommerfeld factor at HSE06's harmonic mean mass. That analysis is by our own code. There is no spin–orbit coupling, dispersion term, vibrational entropy or narrowing of the gap by vibrations.", "lab_check": {"result": "This kind missed most of the marks that were set before it was compared with measurements. Only its levels passed. The figures are HSE06's, mostly for Si, Ge and GaN, and no gate oxide or silicon nitride was checked.", "levels": "Passed in HSE06 and DD-r²SCAN, and missed in the other two. 55 of 57 were found, and missed by 0.13 eV on average (10% of the gap), and by up to 0.67. DD-r²SCAN's missed by 0.13, HISS's by 0.18 and r²SCAN's by 0.28. Differences within a host missed by 0.14 eV, which is 90% of their mean size, though those over 0.2 eV had the right sign in 93% of pairs. The only three in oxides (Ga₂O₃ and ZnO) were all about 0.4 eV too shallow (34 to 71% of their depth). HSE06's gaps of GaN and AlN are 8% too narrow, and the other hybrids' 5 to 16% too wide. Oxides' gaps may be further off.", "relaxation_energies": "Missed. 20 were too large by 0.17 eV on average (53% of the measured mean), as an offset and not a factor, and the other hybrids' were larger still. In GaN about 0.07 eV of that comes from how the measured ones are defined. Changes within a host were good to 28%, and those over 0.1 eV had the right sign in 96% of pairs. Ten phonon energies were 37% too low, largely as they leave out the ions beyond the cell.", "light": "Missed. All 16 energies were too low, by 0.45 eV on average (17%; DD-r²SCAN's missed by 12% and HISS's by 11%) and by up to 1.3 in ZnO, though changes over 0.2 eV within a host all had the right sign. Ten widths in GaN were within 11% on average, but their order was unreliable.", "cross_sections": "Missed badly. 30 of 44 got a value. The 16 that release under three times their relaxation energy were off by a median factor of 10, and by up to 10⁵. The other 14 were off by a median factor of about 6,000, and by up to 10¹⁰ or more, nearly all too low, as were all 7 at attractive centres.", "barriers": "Missed. The cross-sections' own had a value for only 11, which missed by 0.02 eV on average, or as much as their size. Of the 16 classical barriers on the curves, 8 were under 0.1 eV, and the rest were 0.12 to 2.3 eV. So a high barrier or a small cross-section here doesn't show that the real capture is slow."}, "known_error": "A random sample, of 69 levels of 25 defects, was repeated in HSE06 in a cell about twice as large, at one k-point. In gaps over 2 eV the levels moved by 0.3% of the gap on average, the relaxation energies by 1.5% of their mean and the barriers by 5% of theirs. In narrower gaps those were 1.3%, 7% and 27%, the last mostly in a few cases. Cross-sections typically moved under twofold, but at worst by over 10⁵ (in Ge). By the later, fuller set of those repeats, about one in nine distances between the minima, and one in seven Huang–Rhys factors, moved by 10% or more. Searching 26 crossings in all coordinates changed their barriers by about 20% of their mean, and lowered 5 by over 0.1 eV. In a small cell, VASP's HSE06 repeated 172 sums of the two relaxation energies to 0.3% of their mean in the wider gaps, and to 0.5% in the narrower. In one more it ended in another electronic state, and was 55% higher. A barrier that rests on an extended curve is rough. Searching 61 defects again, with three times the random moves, found a lower state at 7 of their 183 stable charges (4%).", "definitions": "Q is the mass-weighted distance along the straight line from the higher charge's minimum (x = 0) to the lower's (x = 1). A charge's relaxation energy is its energy at the other's structure above its own minimum. Its phonon energy is from the cell's curvature along Q about that minimum, and its Huang–Rhys factor counts the phonons in its relaxation. A barrier on the curves is the least classical energy at which the two states meet, with the carrier at its band's edge. Tunnelling or a crossing off the line can make a real activation energy far lower, and a repulsive centre's field adds to it. Marcus's is (released − λ)²/4λ, for the mean relaxation energy λ, where the two are within twofold. A capture is inverted if it releases more than the final charge's relaxation energy. Light's energies are vertical ones, between the level and that band's edge. They're given where they lie in the gap and both charges keep the carrier on the defect, and don't show that it glows. A width is at half height, for a Gaussian. It takes one vibration along the line for all those in the cell, and so is narrower than they would give wherever soft and stiff ones both take part. A cross-section is for direct capture by many phonons alone, into one final structure, and is the coefficient over √(3kT/m), with the density-of-states mass. It leaves out capture through excited or hydrogen-like states, other vibrations, Auger capture and light, so a real one can be far larger. The carrier is taken to be in its band, though many oxides trap holes by themselves. A host's atom between the sites, with an empty site beside it, has sometimes just swung aside by about 1 Å, with its bonds whole. A small v is a vacancy.", "notes_with_values_in_HSE06_unless_they_name_another_method": ["In this host HSE06 traps a hole with no defect, about 0.24 eV from its band's edge. So a defect binds one only by as much as its level is deeper than that.", "Some of these results are doubtful; see the notes after them."], "band_gap_eV": {"HSE06": 4.21, "DD-r²SCAN": 5.54, "HISS": 5.39, "r²SCAN": 3.02}, "level_above_valence_band_eV": {"HSE06": 1.79, "DD-r²SCAN": 2.6, "HISS": 2.46, "r²SCAN": 1.05}, "distance_between_the_minima_u½Å": {"HSE06": 2.48, "DD-r²SCAN": 2.6, "HISS": 2.67, "r²SCAN": 2.24}, "longest_move_of_an_atom_Å": {"HSE06": 0.12, "DD-r²SCAN": 0.13, "HISS": 0.14, "r²SCAN": 0.1}, "part_of_each_relaxation_energy_from_ions_beyond_the_cell_eV": 0.3, "states": [{"charge": 0, "net_spin_μB": 1, "structure_in_HSE06": "One In lies on a 6-fold site of Ga, with 5 O at 2.07 to 2.19 Å and 1 N at 2.34 Å. One N lies on a 4-fold site of O, with 3 Ga at 1.89 to 2.04 Å and 1 In at 2.34 Å. Those two atoms are 2.34 Å apart.", "relaxation_energy_eV": {"HSE06": 0.99, "DD-r²SCAN": 1.13, "HISS": 1.19, "r²SCAN": 0.8}, "phonon_energy_meV": {"HSE06": 31, "DD-r²SCAN": 32, "HISS": 32, "r²SCAN": 30}, "Huang_Rhys_factor": {"HSE06": 26.0, "DD-r²SCAN": 30.0, "HISS": 32.0, "r²SCAN": 21.0}}, {"charge": -1, "net_spin_μB": 0, "structure_in_HSE06": "One In lies on a 6-fold site of Ga, with 5 O at 2.10 to 2.24 Å and 1 N at 2.12 Å. One N lies on a 4-fold site of O, with 3 Ga at 1.84 to 1.96 Å and 1 In at 2.12 Å. Those two atoms are 2.12 Å apart.", "relaxation_energy_eV": {"HSE06": 1.17, "DD-r²SCAN": 1.28, "HISS": 1.35, "r²SCAN": 1.01}, "phonon_energy_meV": {"HSE06": 36, "DD-r²SCAN": 37, "HISS": 37, "r²SCAN": 36}, "Huang_Rhys_factor": {"HSE06": 28.0, "DD-r²SCAN": 30.0, "HISS": 32.0, "r²SCAN": 24.0}}], "electron_capture": {"reaction": "In_Ga–N_O(0) + e⁻ → In_Ga–N_O(-1)", "centre": "neutral", "energy_released_eV": {"HSE06": 2.42, "DD-r²SCAN": 2.94, "HISS": 2.93, "r²SCAN": 1.97}, "Marcus's_barrier_eV": {"HSE06": 0.41, "DD-r²SCAN": 0.63, "HISS": 0.54, "r²SCAN": 0.32}, "emitted_light_eV": {"HSE06": 1.25, "DD-r²SCAN": 1.66, "HISS": 1.58, "r²SCAN": 0.97}, "its_width_at_0_K_eV": {"HSE06": 0.55, "DD-r²SCAN": 0.57, "HISS": 0.58, "r²SCAN": 0.52}, "absorbed_light_that_frees_the_carrier_eV": {"HSE06": 3.41, "DD-r²SCAN": 4.06, "HISS": 4.11, "r²SCAN": 2.77}, "direct_multiphonon_cross_section_at_300_K_cm²": {"HSE06": 6.1e-20, "DD-r²SCAN": 5.3e-22, "HISS": 2.3e-21, "r²SCAN": 6.7e-19}, "its_range_among_the_hybrids_in_decades": 2.1, "in_HSE06": {"coupling_eV_per_u½Å": 0.0039, "coupling_taken_at": "In_Ga–N_O(-1)", "Sommerfeld_factor_at_300_K": 1.0, "coefficient_at_300_K_cm³_per_s": 1.4e-12, "cross_section_cm²": {"150 K": 1.2e-20, "450 K": 2.6e-19}, "its_activation_energy_near_300_K_eV": 0.09}}, "hole_capture": {"reaction": "In_Ga–N_O(-1) + h⁺ → In_Ga–N_O(0)", "centre": "attractive", "energy_released_eV": {"HSE06": 1.79, "DD-r²SCAN": 2.6, "HISS": 2.46, "r²SCAN": 1.05}, "barrier_rests_on_an_extended_curve_in": "r²SCAN", "barrier_on_the_curves_eV": {"r²SCAN": 0.03}, "Marcus's_barrier_eV": {"HSE06": 0.12, "DD-r²SCAN": 0.41, "HISS": 0.28, "r²SCAN": 0.01}, "emitted_light_eV": {"HSE06": 0.8, "DD-r²SCAN": 1.48, "HISS": 1.28, "r²SCAN": 0.25}, "its_width_at_0_K_eV": {"HSE06": 0.48, "DD-r²SCAN": 0.51, "HISS": 0.52}, "absorbed_light_that_frees_the_carrier_eV": {"HSE06": 2.96, "DD-r²SCAN": 3.88, "HISS": 3.81, "r²SCAN": 2.06}, "doubts_on_the_cross_section": "An attractive centre often captures much faster through its hydrogen-like states. A value over 1.1e-14 cm² passes what s-wave scattering allows at 300 K, so it only shows that the capture is very fast.", "direct_multiphonon_cross_section_at_300_K_cm²": {"HSE06": 2.2e-15, "DD-r²SCAN": 4e-19, "HISS": 1.5e-17, "r²SCAN": 1.3e-13}, "its_range_among_the_hybrids_in_decades": 3.7, "in_HSE06": {"coupling_eV_per_u½Å": 0.018, "coupling_taken_at": "In_Ga–N_O(0)", "Sommerfeld_factor_at_300_K": 28.0, "coefficient_at_300_K_cm³_per_s": 1.3e-08, "cross_section_cm²": {"150 K": 2.1e-15, "450 K": 3.1e-15}, "its_activation_energy_near_300_K_eV": 0.02}}, "agreement_between_methods": {"the_level_lies": {"in the gap's lower half": "HSE06, DD-r²SCAN, HISS and r²SCAN"}, "the_lower_barrier_on_the_curves_is": {"the hole's": "HSE06 and r²SCAN", "the electron's": "DD-r²SCAN and HISS"}, "the_electron's_capture_is": {"inverted": "HSE06, DD-r²SCAN, HISS and r²SCAN"}, "the_hole's_capture_is": {"inverted": "HSE06, DD-r²SCAN, HISS and r²SCAN"}, "range_of_λ_among_the_hybrids_as_percent_of_its_mean": 16}, "atoms_in_HSE06": {"orbital_that_takes_the_carrier": "By Löwdin's projections at x = 0.5 and one k-point, which can make like atoms differ, it has 61% on N1 (mostly p) and 6% on In1 (mostly p), and 1% on the half of the atoms that is furthest from the defect.", "bonds_and_near_distances_that_change_most_Å_from_0_to_-1": ["In1–N1 2.345 → 2.122", "O4–Ga2 2.086 → 2.171", "Ga3–N1 2.041 → 1.964", "Ga2–N1 2.001 → 1.926", "O4–Ga5 2.082 → 2.015", "Ga4–O5 2.099 → 2.036"], "columns": "atom | place at x = 0, in Å from the defect's middle | move to x = 1, in Å | moments at x = 0 and 1, in μB | Bader charges likewise", "nearest_atoms": ["In1 | 0.08 -0.86 -0.79 | -0.05 0.06 0.09 | 0.06 0.00 | 1.98 1.95", "N1 | -0.08 0.86 0.79 | 0.01 -0.08 -0.08 | 0.68 0.00 | -1.24 -1.65", "Ga1 | -1.50 0.71 2.04 | 0.08 -0.01 -0.08 | 0.03 0.00 | 1.91 1.89", "Ga2 | 1.81 0.66 1.41 | -0.09 0.03 0.01 | 0.02 0.00 | 2.01 1.98", "Ga3 | 0.03 2.24 -0.71 | 0.02 -0.05 0.05 | 0.02 0.00 | 2.02 1.99", "O1 | 0.44 -2.53 -1.96 | -0.02 0.05 0.04 | 0.00 0.00 | -1.33 -1.33", "O2 | 0.45 0.81 -1.96 | 0.05 0.01 -0.03 | 0.02 0.00 | -1.32 -1.34", "O3 | -1.98 -0.83 -1.05 | -0.05 -0.03 -0.06 | 0.02 0.00 | -1.33 -1.34", "O4 | 2.06 -0.87 0.01 | 0.03 -0.06 0.02 | 0.02 0.00 | -1.34 -1.35", "O5 | -0.10 -2.43 0.74 | -0.01 -0.07 0.02 | 0.02 0.00 | -1.33 -1.35", "Ga4 | 0.05 -3.95 -0.70 | -0.01 0.03 0.01 | 0.00 0.00 | 2.05 2.05", "Ga5 | 1.80 -2.39 1.41 | 0.00 0.01 -0.01 | 0.00 0.00 | 2.05 2.05"]}, "curves_in_HSE06": {"columns": "x | Q in u½Å | the cell's energy in eV above its own minimum, of In_Ga–N_O(0) | of In_Ga–N_O(-1). Brackets mark a point that the curve leaves out, as one charge's electrons are changing their state there or before it, and a dash one that wasn't obtained.", "points": ["-1.99 | -4.94 | 2.590 | (6.349)", "-1.45 | -3.59 | 1.392 | 4.544", "-0.94 | -2.33 | 0.594 | 2.997", "-0.45 | -1.11 | 0.138 | 1.755", "0.00 | 0.00 | 0.000 | 0.875", "0.25 | 0.62 | 0.043 | 0.504", "0.50 | 1.24 | 0.174 | 0.230", "0.75 | 1.86 | 0.393 | 0.059", "1.00 | 2.48 | 0.697 | 0.000", "1.39 | 3.44 | 1.330 | 0.153", "1.76 | 4.37 | (2.100) | 0.619", "2.13 | 5.27 | – | 1.422", "2.49 | 6.17 | – | 2.628"]}, "host_crystal": {"primitive_cell_Å": ["0.0000 3.0398 0.0000", "-1.3888 0.0000 5.6410", "6.1283 -1.5199 0.0022"], "supercell_matrix": [[-2, -2, -1], [-4, 1, 0], [1, -1, -2]], "nearest_image_Å": 12.6, "means_over_directions_in_r²SCAN": {"optical_permittivity": 3.78, "static_permittivity": 11.0, "mean_longitudinal_optical_phonon_meV": 80}, "masses_of_one_band_and_valley_in_HSE06": {"electron": {"density_of_states": 0.27, "harmonic_mean": 0.27}, "hole": {"density_of_states": 3.7, "harmonic_mean": 3.6}}}, "notes_on_the_results": {"notes_with_values_in_HSE06_unless_they_name_another_method": ["This In_Ga–N_O(0) lies 0.61 eV above the lowest that was found at that charge, which lies on site 2 of Ga's 2 kinds (6 O at a mean 2.00 Å in the crystal) and site 3 of O's 3 kinds (3 Ga at a mean 1.87 Å in the crystal). The level between the two charges' lowest states, which needs a change of site, is at 2.40 eV from the valence band's edge.", "In the search for starts this pair at 0 and -1 lay above its separated parts at every Fermi level, so there it isn't bound, and would last only while they can't move."]}, "run_times": ["HSE06 relaxation and search for lower electronic states in our DFT code, 4 runs (170 atoms): 24 to 42 s each on one H100.", "HSE06 in our DFT code: both charges' relaxations, the points of both curves, and the searches for lower electronic states (170 atoms): 229 s on one H100.", "HSE06 relaxation of the perfect supercell, and band edges in the primitive cell, in our DFT code (170 atoms): 19 s on one H200.", "HSE06 electron–phonon couplings with the band edges in our DFT code (170 atoms): 152 s on one H100.", "DD-r²SCAN in our DFT code: both charges' relaxations, the points of both curves, and the searches for lower electronic states (170 atoms): 285 s on one H100.", "DD-r²SCAN relaxation of the perfect supercell, and band edges in the primitive cell, in our DFT code (170 atoms): 17 s on one H200.", "HISS in our DFT code: both charges' relaxations, the points of both curves, and the searches for lower electronic states (170 atoms): 307 s on one H100.", "HISS relaxation of the perfect supercell, and band edges in the primitive cell, in our DFT code (170 atoms): 51 s on one H200.", "r²SCAN in our DFT code: both charges' relaxations, the points of both curves, and the searches for lower electronic states (170 atoms): 924 s on 32 vCPUs (Intel Xeon 6975P-C).", "r²SCAN relaxation of the perfect supercell, and band edges in the primitive cell, in our DFT code (170 atoms): 20 s on 32 vCPUs (AMD EPYC)."]}